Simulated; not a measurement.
{"material": "amorphous Ca₀.₅Si₀.₅O₀.₉₁N₀.₃₉ on GaN", "family": "amorphous insulators on GaN and silicon carbide", "design": {"channel": "GaN", "host": "Si", "guest": "Ca", "share": 0.5, "nitrogen": 0.3}, "what": "one cell of amorphous Ca₀.₅Si₀.₅O₀.₉₁N₀.₃₉", "formula": "Ca26N20O48Si26", "method": "Quenched from the melt with the learned potential PET-MAD, which also gave the vibrations, and relaxed with its cell in r²SCAN (our DFT code). The gap with vibrations is from one snapshot, so its difference from the gap at rest is noisy. A gap is at Γ. It passes over one filled level for every 20 anions, and up to as many empty ones that are spread over fewer than ten atoms. The optical permittivity is from r²SCAN in VASP.", "check_against_measurements": {"summary": "Barriers for holes were compared with 18 photoemission values from three groups, mostly of simple oxides on GaN. A change of insulator within one group's values was 0.63 eV off, against 1.03 eV for predicting no change, but among the metal oxides alone it was hardly better than predicting no change. Barriers for electrons failed the same check (1.6 eV off, no better than no change), and oxynitrides, the interface's own dipole and the other properties are unchecked.", "properties": {"barrier for holes": {"bar": "missed, with an error in a change of 0.63 eV, where 0.5 was allowed and predicting no change gives 1.03", "least_change_taken_as_resolved": "0.65 eV"}}, "failed": {"barrier for electrons": "an error in a change of 1.63 eV, against a bar of 0.50 and 1.60 for predicting no change"}}, "known_limit": "Against 12 measured cases on GaN and SiC, ten of this method's conduction edges were within about 0.8 eV, as often high as low. MgO's was about 3 eV too low, and that of an oxide of Al and Ti 1.5 eV too high. So a change in the barrier for electrons between insulators was no better than predicting none.", "caveats": ["By our own rule, a cell is partly crystallised if its cations' strongest Bragg peak is over half a perfect crystal's. Glassy ones have 0.15 to 0.4 of it, and some lie between.", "The hybrid's gaps of these glasses can miss those of real films by about 2 eV either way. Silica's is 9.9 eV against a measured 8.9 (Afanas'ev and Stesmans, 2000), and MgO's barriers on GaN are 2.3 eV for holes and 0.1 for electrons, against a measured 1.2 and 2.8 (Supardan and colleagues, 2019)."], "quench_ps": 13.8, "partly_crystallised": false, "density_g_cm3": 2.776, "optical_permittivity_zz": 2.987, "gap_ev": {"r2scan": 3.623, "hse06": 4.499, "dielectric_dependent_pbe0": 5.934, "dielectric_dependent_pbe0_with_vibrations": 5.747}, "cations": {"Ca": {"anions_around": 5.769, "median_bond_angstrom": 2.422}, "Si": {"anions_around": 4.0, "median_bond_angstrom": 1.682}}, "largest_force_left_ev_angstrom": 0.028, "structure_from_learned_potential": {"lattice_angstrom": [[12.023, 0.0, 0.0], [0.0, 12.023, 0.0], [0.0, 0.0, 12.023]], "sites_fractional": [["N", 0.9878, 0.2239, 0.8829], ["O", 0.6137, 0.5914, 0.355], ["N", 0.3271, 0.4836, 0.3868], ["O", 0.593, 0.3988, 0.7829], ["N", 0.0735, 0.5516, 0.8835], ["O", 0.0052, 0.3418, 0.5387], ["O", 0.1977, 0.0617, 0.3687], ["Si", 0.1505, 0.6632, 0.907], ["Si", 0.1034, 0.8615, 0.9138], ["Si", 0.9365, 0.9377, 0.045], ["O", 0.8079, 0.6294, 0.3448], ["N", 0.5318, 0.0206, 0.2363], ["O", 0.9633, 0.8556, 0.6111], ["N", 0.2697, 0.2977, 0.2445], ["Ca", 0.8115, 0.3497, 0.5422], ["N", 0.3254, 0.0111, 0.5556], ["Si", 0.6055, 0.0704, 0.3445], ["Ca", 0.6051, 0.7469, 0.9525], ["Si", 0.8495, 0.5265, 0.7227], ["Si", 0.9367, 0.5517, 0.9326], ["O", 0.1976, 0.3146, 0.4621], ["Si", 0.4422, 0.9484, 0.5114], ["Si", 0.3949, 0.6096, 0.9861], ["Ca", 0.3956, 0.3209, 0.0831], ["Si", 0.9772, 0.9825, 0.5758], ["Si", 0.3057, 0.2925, 0.8176], ["Ca", 0.286, 0.0266, 0.7402], ["O", 0.3535, 0.5131, 0.0673], ["O", 0.1164, 0.5248, 0.4708], ["Ca", 0.037, 0.2187, 0.6993], ["Ca", 0.1105, 0.3611, 0.9585], ["Ca", 0.4691, 0.8159, 0.2314], ["Si", 0.4919, 0.0332, 0.1019], ["O", 0.3769, 0.1974, 0.7539], ["Si", 0.7255, 0.5226, 0.3013], ["Si", 0.8461, 0.0699, 0.4058], ["Ca", 0.1922, 0.1083, 0.0345], ["O", 0.0631, 0.6714, 0.2226], ["O", 0.9077, 0.4212, 0.9717], ["N", 0.1697, 0.8603, 0.4405], ["Si", 0.7464, 0.274, 0.304], ["N", 0.7316, 0.4003, 0.3647], ["Ca", 0.5988, 0.1881, 0.8748], ["N", 0.9257, 0.8313, 0.1345], ["O", 0.7659, 0.2689, 0.9081], ["Ca", 0.2448, 0.578, 0.2161], ["O", 0.6952, 0.7702, 0.4831], ["O", 0.2637, 0.4873, 0.6195], ["N", 0.8971, 0.3908, 0.7423], ["Si", 0.2613, 0.5439, 0.4968], ["Ca", 0.5256, 0.4351, 0.4326], ["O", 0.0446, 0.0098, 0.0839], ["Ca", 0.0878, 0.469, 0.6892], ["Ca", 0.7343, 0.926, 0.1845], ["N", 0.7316, 0.0091, 0.3596], ["O", 0.5415, 0.3711, 0.9817], ["O", 0.8251, 0.0101, 0.0413], ["O", 0.1271, 0.4499, 0.1312], ["Si", 0.5381, 0.9205, 0.745], ["O", 0.6281, 0.2068, 0.3269], ["O", 0.2975, 0.7435, 0.2854], ["Ca", 0.0628, 0.7112, 0.5227], ["Ca", 0.9246, 0.7569, 0.7663], ["O", 0.9404, 0.6204, 0.0514], ["O", 0.2799, 0.2566, 0.9475], ["N", 0.0994, 0.0476, 0.5799], ["O", 0.3807, 0.4093, 0.8265], ["Ca", 0.6273, 0.6891, 0.6317], ["Ca", 0.0818, 0.9158, 0.2639], ["Si", 0.5059, 0.445, 0.8762], ["O", 0.4099, 0.2741, 0.4203], ["O", 0.5154, 0.1487, 0.0382], ["O", 0.3514, 0.0175, 0.1074], ["O", 0.746, 0.5193, 0.1706], ["Si", 0.8859, 0.3163, 0.8636], ["O", 0.5899, 0.0439, 0.7329], ["O", 0.8398, 0.2087, 0.3871], ["Ca", 0.3542, 0.8743, 0.9789], ["O", 0.5406, 0.9176, 0.0425], ["Si", 0.0845, 0.3935, 0.4428], ["O", 0.2867, 0.6492, 0.8983], ["O", 0.9491, 0.6014, 0.6545], ["Si", 0.0107, 0.7238, 0.1109], ["O", 0.958, 0.0277, 0.3437], ["O", 0.5112, 0.8779, 0.612], ["O", 0.4211, 0.9135, 0.8109], ["Si", 0.1347, 0.3357, 0.2053], ["N", 0.8635, 0.055, 0.5487], ["Si", 0.6941, 0.7092, 0.3651], ["O", 0.1209, 0.7667, 0.8116], ["N", 0.7336, 0.5226, 0.6424], ["Ca", 0.6912, 0.9534, 0.5481], ["N", 0.1216, 0.7578, 0.0157], ["Ca", 0.0571, 0.1773, 0.3973], ["O", 0.0864, 0.2386, 0.1236], ["O", 0.5169, 0.5339, 0.6182], ["N", 0.0438, 0.364, 0.3137], ["N", 0.499, 0.5844, 0.8915], ["O", 0.7856, 0.2686, 0.1765], ["O", 0.9714, 0.8953, 0.9114], ["O", 0.6523, 0.7803, 0.2607], ["Ca", 0.3635, 0.1153, 0.3108], ["Ca", 0.4728, 0.1942, 0.5831], ["Si", 0.6164, 0.4477, 0.6576], ["Ca", 0.3676, 0.5956, 0.716], ["O", 0.1937, 0.9582, 0.9008], ["Ca", 0.9122, 0.1777, 0.061], ["O", 0.4316, 0.7213, 0.053], ["N", 0.2769, 0.6803, 0.5168], ["Si", 0.285, 0.7789, 0.416], ["O", 0.4086, 0.8507, 0.4213], ["O", 0.6261, 0.8212, 0.7796], ["Si", 0.2008, 0.991, 0.4888], ["Si", 0.3029, 0.3445, 0.3755], ["Ca", 0.719, 0.3895, 0.0455], ["O", 0.1847, 0.3185, 0.765], ["N", 0.8372, 0.6017, 0.8468], ["Ca", 0.9526, 0.5105, 0.2118], ["N", 0.5317, 0.0463, 0.4642], ["O", 0.6108, 0.3365, 0.5796]]}, "structure_after_r2scan": {"lattice_angstrom": [[11.72, 0.259, -0.225], [0.259, 11.925, -0.19], [-0.225, -0.19, 12.083]], "sites_fractional": [["N", 0.0051, 0.2217, 0.8892], ["O", 0.6235, 0.5977, 0.3707], ["N", 0.3347, 0.4857, 0.3954], ["O", 0.6059, 0.4155, 0.7931], ["N", 0.0715, 0.5504, 0.8822], ["O", 0.0032, 0.3578, 0.5345], ["O", 0.1976, 0.056, 0.3748], ["Si", 0.1388, 0.6682, 0.8973], ["Si", 0.0856, 0.8685, 0.8857], ["Si", 0.896, 0.9531, 0.9961], ["O", 0.823, 0.6205, 0.3552], ["N", 0.5201, 0.0166, 0.2447], ["O", 0.9455, 0.8803, 0.6021], ["N", 0.2692, 0.3032, 0.2474], ["Ca", 0.8109, 0.3296, 0.5502], ["N", 0.3401, 0.0182, 0.5609], ["Si", 0.6083, 0.0634, 0.3483], ["Ca", 0.6715, 0.7037, 0.933], ["Si", 0.8459, 0.5257, 0.7211], ["Si", 0.935, 0.5521, 0.9299], ["O", 0.1975, 0.3251, 0.4609], ["Si", 0.4571, 0.9484, 0.5152], ["Si", 0.3867, 0.6021, 0.998], ["Ca", 0.4062, 0.2991, 0.0819], ["Si", 0.9773, 0.9999, 0.5516], ["Si", 0.3108, 0.2881, 0.8179], ["Ca", 0.3, 0.0222, 0.7444], ["O", 0.3474, 0.4923, 0.0573], ["O", 0.1179, 0.5417, 0.4701], ["Ca", 0.0387, 0.2142, 0.7019], ["Ca", 0.123, 0.3734, 0.9662], ["Ca", 0.4684, 0.8086, 0.237], ["Si", 0.4784, 0.0221, 0.1086], ["O", 0.3837, 0.1896, 0.7549], ["Si", 0.7323, 0.5171, 0.3122], ["Si", 0.8459, 0.0708, 0.4065], ["Ca", 0.1582, 0.1118, 0.0074], ["O", 0.0188, 0.7423, 0.2062], ["O", 0.9144, 0.4227, 0.9699], ["N", 0.1788, 0.862, 0.4684], ["Si", 0.7435, 0.2681, 0.2943], ["N", 0.7315, 0.3916, 0.3675], ["Ca", 0.6408, 0.1431, 0.9078], ["N", 0.8566, 0.8305, 0.0456], ["O", 0.7781, 0.2707, 0.9107], ["Ca", 0.2748, 0.5724, 0.2162], ["O", 0.7144, 0.7773, 0.486], ["O", 0.2599, 0.4935, 0.6257], ["N", 0.9006, 0.3881, 0.7446], ["Si", 0.2669, 0.5483, 0.5049], ["Ca", 0.5352, 0.4228, 0.4376], ["O", 0.004, 0.0098, 0.0638], ["Ca", 0.0869, 0.4665, 0.6897], ["Ca", 0.7138, 0.9214, 0.1634], ["N", 0.741, 0.9999, 0.3494], ["O", 0.547, 0.3567, 0.9831], ["O", 0.7868, 0.0395, 0.9974], ["O", 0.1269, 0.4684, 0.1446], ["Si", 0.5616, 0.9015, 0.7491], ["O", 0.6316, 0.2007, 0.3325], ["O", 0.2812, 0.7439, 0.3032], ["Ca", 0.0822, 0.7312, 0.5733], ["Ca", 0.8713, 0.7728, 0.7462], ["O", 0.9355, 0.6194, 0.0506], ["O", 0.2834, 0.2511, 0.9442], ["N", 0.1048, 0.0577, 0.5858], ["O", 0.3849, 0.4053, 0.8259], ["Ca", 0.6069, 0.6813, 0.5916], ["Ca", 0.1093, 0.888, 0.2864], ["Si", 0.5096, 0.4394, 0.8849], ["O", 0.4126, 0.2695, 0.4245], ["O", 0.5134, 0.1311, 0.0453], ["O", 0.3363, 0.0128, 0.1026], ["O", 0.7475, 0.5201, 0.1817], ["Si", 0.8968, 0.3157, 0.8657], ["O", 0.621, 0.0204, 0.7502], ["O", 0.8593, 0.1941, 0.3482], ["Ca", 0.3573, 0.8584, 0.9742], ["O", 0.5323, 0.9002, 0.0583], ["Si", 0.0802, 0.4099, 0.4418], ["O", 0.2805, 0.6536, 0.9025], ["O", 0.9415, 0.6062, 0.6635], ["Si", 0.9741, 0.7498, 0.0787], ["O", 0.9717, 0.9965, 0.4016], ["O", 0.5282, 0.8733, 0.6138], ["O", 0.4429, 0.895, 0.8124], ["Si", 0.13, 0.3484, 0.209], ["N", 0.8613, 0.0961, 0.5487], ["Si", 0.7104, 0.7125, 0.3689], ["O", 0.1109, 0.7622, 0.7901], ["N", 0.73, 0.5192, 0.635], ["Ca", 0.7144, 0.958, 0.5623], ["N", 0.0904, 0.7717, 0.9914], ["Ca", 0.059, 0.1874, 0.4019], ["O", 0.0831, 0.2518, 0.1222], ["O", 0.5082, 0.5252, 0.6185], ["N", 0.036, 0.3781, 0.3128], ["N", 0.5012, 0.5809, 0.9156], ["O", 0.7592, 0.2678, 0.1638], ["O", 0.9538, 0.9191, 0.8676], ["O", 0.6633, 0.7765, 0.2618], ["Ca", 0.3532, 0.1175, 0.3073], ["Ca", 0.4726, 0.193, 0.5892], ["Si", 0.6165, 0.4454, 0.664], ["Ca", 0.3701, 0.5962, 0.7272], ["O", 0.1877, 0.9536, 0.8845], ["Ca", 0.9049, 0.1881, 0.0615], ["O", 0.3905, 0.7054, 0.0881], ["N", 0.3003, 0.6812, 0.5352], ["Si", 0.294, 0.7773, 0.4357], ["O", 0.4195, 0.8452, 0.428], ["O", 0.6573, 0.7964, 0.769], ["Si", 0.208, 0.9982, 0.5007], ["Si", 0.3052, 0.348, 0.3789], ["Ca", 0.7228, 0.4022, 0.0405], ["O", 0.1873, 0.318, 0.7612], ["N", 0.8255, 0.6016, 0.8477], ["Ca", 0.9608, 0.5526, 0.2251], ["N", 0.5484, 0.0414, 0.4722], ["O", 0.6133, 0.3277, 0.5906]]}, "run_times": ["r²SCAN and HSE06 on the channel's crystal in our DFT code (4 atoms): 11 s on 16 vCPUs (Intel Xeon).", "melt, quench and vibrations of the glass with PET-MAD, 6 runs (120 atoms): 1,123 to 2,894 s each on 4 vCPUs (AMD EPYC, Intel Xeon).", "r²SCAN relaxation of the glass in our DFT code, 6 runs (120 atoms): 176 to 477 s each on 16 vCPUs (Intel Xeon).", "levels of the glass in our DFT code, once with HSE06 and twice with dielectric-dependent PBE0, 6 runs (120 atoms): 323 to 515 s each on 16 vCPUs (Intel Xeon).", "melt and quench of the insulator on the channel with PET-MAD, 10 runs (300 atoms): 971 to 1,404 s each on 16 vCPUs (AMD EPYC, Intel Xeon).", "r²SCAN relaxation of the stack in our DFT code, 10 runs (390 atoms): 422 to 1,479 s each on 16 vCPUs (Intel Xeon)."]}